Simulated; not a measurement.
{"formula": "CaTiSiO5", "space_group": "C2/c", "property": "orbital make-up of the electronic states", "method": {"name": "r²SCAN, with Löwdin's projections of the states", "program": "our DFT code", "known_error": "In our tests on 61 crystals, our DFT code and VASP agreed within 0.05 eV on a centre and 1 point on a share nine times in ten, but another choice of orbitals often changes a share by 10 to 60% of itself, and typically moves a centre by 0.1 eV, or by 0.3 for an early metal's d and 0.7 for a metal's p."}, "notes": ["Our DFT code projects the states on free atoms' orbitals, made orthogonal by Löwdin's method, and our own script averages over energy, so counts and shares are approximate.", "A shell's centre is the mean energy of the middle 80% of its filled states, over all its element's atoms, and its marks are the means around their 10% and 90% points. Its count includes its share of the bonds, so a formally empty shell has one too.", "What a shell has below the lowest energy that is counted, as in the 2s bands of N, O and F, is left out, so its count can be short.", "Energies are from the valence-band top, and states are counted down to −12 eV. A shell may have gaps between its marks, so its centre is a mean and needn't be a level. Weight in a distant band can pull a mark far out, and the centre too.", "The shares of the highest filled and the lowest empty state are means over any states that are degenerate with them. Those within 0.3 eV can differ, since a flatter band nearby can outweigh that state.", "The rest of the states lies in shells that aren't named, such as most elements' outer s, or in no orbital, as between the atoms. Most metals' empty p shells aren't projected on, so their neighbours' counts and shares take in part of that weight.", "The empty d shell of Ca is projected on for the shares, and not for the counts.", "The d shell of Ca is wide enough to take in part of the neighbours' states, so its weight in the filled states can be too high.", "The remaining notes are on the crystal's structure and ground state.", "A measured crystal that otherwise matches it is reported with a distortion to a lower symmetry, which the calculated one lacks.", "In a wide-gap oxide of Ti, V, Nb, Ta, Mo or W, the gap in r²SCAN is typically 0 to 15% below the measured edge of absorption, by our tests."], "values": {"filled_shells": {"Ti 3d": {"electrons_per_atom": 1.9, "centre_eV": -3.04, "lower_mark_eV": -4.9, "upper_mark_eV": -1.1}, "Si 3p": {"electrons_per_atom": 0.9, "centre_eV": -4.01, "lower_mark_eV": -4.7, "upper_mark_eV": -1.9}, "O 2p": {"electrons_per_atom": 5.1, "centre_eV": -2.25, "lower_mark_eV": -4.8, "upper_mark_eV": -0.5}}, "shares_within_0.3_eV_of_the_valence_band_top_percent": {"O 2p": 95, "Ti 3d": 2, "Ca 3d": 1, "the rest": 2}, "shares_within_0.3_eV_of_the_conduction_band_bottom_percent": {"Ti 3d": 88, "O 2p": 8, "Si 3p": 1, "Ca 3d": 1, "the rest": 2}, "shares_of_the_highest_filled_state_percent": {"O 2p": 95, "Ti 3d": 3, "Ca 3d": 1, "the rest": 1}, "shares_of_the_lowest_empty_state_percent": {"Ti 3d": 89, "O 2p": 6, "Ca 3d": 1, "the rest": 3}}, "structure": {"cell": {"a": 6.574, "b": 8.697, "c": 7.038, "beta": 113.81}, "sites": [["Ca", "4e", 0, 0.3296, 0.25], ["Ti", "4a", 0, 0, 0], ["Si", "4e", 0, 0.681, 0.25], ["O", "4e", 0, 0.0702, 0.25], ["O", "8f", 0.1012, 0.2125, 0.6169], ["O", "8f", 0.1853, 0.4352, 0.9101]], "relaxed_in": "r²SCAN", "starting_structure": "a calculated one from the Materials Project"}, "ground_state": {"method": "r²SCAN", "program": "our DFT code", "energy_above_hull_meV_per_atom": 0, "magnetic_order": "none"}, "run_times": {"this_property": ["Our DFT code, r²SCAN single point with density of states, 2 runs (16 atoms, 100 k-points, 1,089-point k-mesh for the density of states): 20 to 22 s each on 16 vCPUs (AMD EPYC).", "Of these, the runs added for the analysis of the shells used 5.3 vCPU-minutes.", "Of these, the runs added for the analysis of the band edges used 5.9 vCPU-minutes."]}}